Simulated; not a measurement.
{"formula": "NbCoRuGa", "space_group": "F-43m", "property": "Bader charges", "method": {"name": "r²SCAN, with Bader's analysis of the density", "program": "our DFT code", "known_error": "In our tests on over 100 crystals, our DFT code's and VASP's mean charges of an element differed by 0.01 e in the median, and by about 0.3 e at most, in perchlorates, where our DFT code's match a calculation with all the electrons."}, "notes": ["A Bader charge is not an oxidation state: in a salt it's usually smaller, and in an alloy it also counts how the atoms share the space.", "Our own script averages the atoms' charges, and gives any maximum of the density on a bond between two like atoms of a non-metal or metalloid to those atoms.", "Electrons between the atoms, as in an electride, count as an atom's unless the density has a maximum there.", "The remaining notes are on the crystal's structure and ground state.", "r²SCAN puts the magnetic metals Cr, Fe and Co too low in energy beside many of their compounds, so one that has been made can seem unstable, most of all where that element is among its competing phases.", "r²SCAN can give a metal moments that are too large, or that the real one lacks, and can choose the wrong order."], "values": {"mean_charges_e": {"Nb": 1.2, "Co": -0.27, "Ru": -1.09, "Ga": 0.16}, "mean_basin_volumes_Å3": {"Nb": 12.9, "Co": 12.6, "Ru": 17.9, "Ga": 12.7}}, "structure": {"cell": {"a": 6.075}, "sites": [["Nb", "4a", 0, 0, 0], ["Co", "4c", 0.25, 0.25, 0.25], ["Ru", "4d", 0.75, 0.75, 0.75], ["Ga", "4b", 0.5, 0.5, 0.5]], "relaxed_in": "r²SCAN", "starting_structure": "a calculated one from the Open Quantum Materials Database"}, "ground_state": {"method": "r²SCAN", "program": "our DFT code", "energy_above_hull_meV_per_atom": 67, "magnetic_order": "antiferromagnetic"}, "run_times": {"this_property": ["Our DFT code, r²SCAN single point with Bader charges (8 atoms, 768 k-points, spin-polarised): 2.3 min on 4 vCPUs (AMD EPYC)."]}}